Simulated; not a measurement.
{"formula": "Th2Se5", "space_group": "Pbcn", "property": "relaxed structure and ground state", "method": {"name": "r²SCAN", "program": "dft", "spin_orbit_shift_from": {"band gap": "r²SCAN+SOC", "formation energy": "r²SCAN+SOC"}, "in_general": "The crystal is relaxed with density functional theory in a plane-wave PAW code, using r²SCAN, a meta-GGA functional, with spin. DFT starts from a learned potential's guess (PET-MAD or PET-OMat) where that lies near the starting structure, and from the starting structure too where the guess goes far. A few collinear magnetic orders are tried wherever a moment survives, and the relaxation keeps the starting symmetry unless such an order lowers it. All this is at 0 K, for perfectly ordered crystals, without zero-point energy, spin–orbit coupling, a Hubbard U or long-range dispersion forces."}, "notes": ["Thorium has no stable isotope, so this crystal is radioactive."], "structure": {"cell": {"a": 8.029, "b": 10.722, "c": 8.041}, "sites": [["Th", "8d", 0.262, 0.1471, -0.0129], ["Se", "4c", 0, 0.7496, 0.25], ["Se", "8d", 0.11, 0.1021, 0.3596], ["Se", "8d", 0.1325, 0.3927, 0.1162]], "relaxed_in": "r²SCAN", "starting_structure": "a measured one from the Crystallography Open Database", "before_relaxation": {"space_group": "Pbcn", "cell": {"a": 7.922, "b": 10.715, "c": 7.938}, "sites": [["Th", "8d", 0.245, 0.147, 0.007], ["Se", "4c", 0, 0.755, 0.25], ["Se", "8d", 0.1, 0.112, 0.372], ["Se", "8d", 0.14, 0.4, 0.129]]}}, "values": {"volume_Å3_per_atom": 24.72, "density_g_per_cm3": 8.24, "formation_energy_eV_per_atom": -1.776, "cohesive_energy_eV_per_atom": 5.28, "band_gap_eV": 1.04, "least_direct_gap_eV": 1.07, "formation_energy_with_spin_orbit_eV_per_atom": -1.771, "band_gap_with_spin_orbit_eV": 1.01, "magnetic_order": "none"}, "measured": ["Measured at an unlisted temperature: a = 7.922 Å, b = 10.715 Å and c = 7.938 Å (Zeitschrift für Kristallographie 214, 341, 1999; COD 8103517). The relaxed volume is 2.7% larger. In the measured cell, the relaxed fractional coordinates put every atom within 0.21 Å of its measured place."], "notes_on_the_results": {"notes": ["Relaxed Th₂Se₅: space group Pbcn, 28 atoms in the primitive cell, 24.72 Å³ per atom, 8.24 g/cm³", "Neighbours: Th has 10 Se at 3.02 to 3.27 Å. Se1 has 4 Th at 3.05 Å. Se2 has 2 Se at 2.49 and 2.92 Å and 4 Th (1 at 3.06, 1 at 3.11 and 2 at 3.27 Å). Se3 has 2 Se at 2.92 and 3.03 Å and 4 Th at 3.02 to 3.13 Å.", "DFT ends in this structure both from the starting structure and from a learned potential's guess.", "Formation energy: −1.776 eV per atom, from fcc Th (space group Fm-3m) and trigonal Se (space group P3_121).", "Magnetism: no moments survive from a start with parallel spins.", "Band gap (r²SCAN): 1.04 eV, indirect, from a point near k = (0.43, 0.49, 0.08) to a point near k = (0.43, 0, 0.08). At their nearest, the two edges' k-points lie 0.29 Å⁻¹ apart. The least direct gap is 1.07 eV, at a point near k = (0.43, 0, 0.08). Here k is in the reciprocal axes of the conventional cell.", "Band gap in r²SCAN, with spin–orbit coupling: 1.01 eV, against 1.04 eV without it. With it the least direct gap is 1.05 eV.", "In r²SCAN the coupling raises the formation energy by 0.005 eV per atom, to −1.771."]}, "run_times": {"this_calculation": ["The learned potential PET-MAD, first guess at the structure, which DFT may not use (28 atoms): 11 s on 4 vCPUs (Intel Xeon).", "r²SCAN single point, 3 runs (28 atoms): from 20 s (72 k-points) to 61 s (3×3×3 k-mesh, spin-polarised) on 16 vCPUs, summing to 1.8 min.", "r²SCAN single point (28 atoms, 8 k-points): 12 s on 4 vCPUs (AMD EPYC).", "r²SCAN relaxation, 2 runs (28 atoms): 25 s (3×3×3 k-mesh, 7 steps) and 36 s (72 k-points, 5 steps) on 16 vCPUs (AMD EPYC).", "r²SCAN relaxation (28 atoms, 8 k-points, 6 steps): 28 s on 4 vCPUs (AMD EPYC).", "r²SCAN single point with band energies, 6 runs (28 atoms, 3×3×3 k-mesh): from 17 s (bands at 35 k-points) to 63 s (bands at 60 k-points) on 16 vCPUs, summing to 3.4 min.", "r²SCAN+SOC single point with band energies (28 atoms, 8 k-points, bands at 15 k-points): 50 s on 16 vCPUs (AMD EPYC).", "Together these used 1.9 vCPU-hours."]}}